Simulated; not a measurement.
{"formula": "CaPd2Bi3", "space_group": "Pmc2_1", "property": "Bader charges", "method": {"name": "r²SCAN+rVV10, with Bader's analysis of the density", "program": "our DFT code", "known_error": "In our tests on over 100 crystals, our DFT code's and VASP's mean charges of an element differed by 0.01 e in the median, and by about 0.3 e at most, in perchlorates, where our DFT code's match a calculation with all the electrons."}, "notes": ["Sites are numbered by element in the order of the structure's list, and are given only where an element's atoms differ by 0.05 e or more.", "A Bader charge is not an oxidation state: in a salt it's usually smaller, and in an alloy it also counts how the atoms share the space.", "Our own script averages the atoms' charges, and gives any maximum of the density on a bond between two like atoms of a non-metal or metalloid to those atoms.", "Electrons between the atoms, as in an electride, count as an atom's unless the density has a maximum there.", "The values leave out spin–orbit coupling."], "structure": {"cell": {"a": 4.514, "b": 8.647, "c": 7.414}, "sites": [["Ca", "2a", 0, 0.0644, 0], ["Pd", "2a", 0, 0.3433, 0.2373], ["Pd", "2b", 0.5, 0.1495, 0.713], ["Bi", "2a", 0, 0.3366, 0.6343], ["Bi", "2b", 0.5, 0.1589, 0.3245], ["Bi", "2b", 0.5, 0.3838, 0.9763]], "relaxed_in": "r²SCAN+rVV10", "starting_structure": "a calculated one from the Alexandria database"}, "values": {"mean_charges_e": {"Ca": 1.38, "Pd": -0.74, "Bi": 0.03}, "charges_of_unlike_sites_e": {"Pd1": -0.57, "Pd2": -0.9, "Bi1": 0.17, "Bi2": -0.21, "Bi3": 0.13}, "mean_basin_volumes_Å3": {"Ca": 14.1, "Pd": 23.1, "Bi": 28.2}}, "ground_state": {"method": "r²SCAN+rVV10", "program": "our DFT code", "energy_above_hull_meV_per_atom": 60, "magnetic_order": "none"}, "run_times": {"this_property": ["Our DFT code, r²SCAN+rVV10 single point with Bader charges (12 atoms, 320 k-points): 27 s on 16 vCPUs (AMD EPYC)."]}}